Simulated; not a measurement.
{"formula": "Ca2HgSn", "space_group": "Fm-3m", "property": "band gap under pressure", "method": {"name": "r²SCAN, from cells of slightly less and more volume with the shape and atoms relaxed, at 0 K", "program": "dft", "known_error": "In our tests of r²SCAN on nine mostly stiff crystals without moments, the gap's dE/d ln V was on average 1.0 eV from the measured one and its dE/dP 7 meV per GPa, though a soft crystal's error per GPa can be many times that."}, "notes": ["The remaining notes are on the crystal's structure and ground state.", "With spin–orbit coupling a gap in r²SCAN is usually too narrow, so it needn't be nearer the real one than the gap without."], "caution": "Some of these results are doubtful; see the notes after them.", "values": {"gap_slope_with_pressure_meV_per_GPa": -65.9, "gap_slope_with_log_volume_eV": 2.63, "least_direct_gap_slope_with_log_volume_eV": 2.57, "hydrostatic_bulk_modulus_GPa": 40.0}, "structure": {"cell": {"a": 7.647}, "sites": [["Ca", "8c", 0.25, 0.25, 0.25], ["Hg", "4a", 0, 0, 0], ["Sn", "4b", 0.5, 0.5, 0.5]], "relaxed_in": "r²SCAN", "starting_structure": "a calculated one from the Open Quantum Materials Database"}, "ground_state": {"method": "r²SCAN", "program": "dft", "energy_above_hull_meV_per_atom": 0, "band_gap_eV": 0.15, "band_gap_with_spin_orbit_eV": 0.0, "magnetic_order": "none"}, "notes_on_the_results": {"notes": ["With 1% less and more volume (steps of 0.01 in ln V), and the shape and atoms relaxed, the pressure changes by +0.41 and −0.39 GPa, which is a bulk modulus of 40.0 GPa.", "The r²SCAN gap changes by −26 meV when squeezed and by +26 meV when stretched, so dE/d ln V is 2.63 eV and dE/dP is −65.9 meV per GPa.", "The least direct gap changes by −26 meV when squeezed and by +26 meV when stretched, so its dE/d ln V is 2.57 eV and its dE/dP is −64.2 meV per GPa.", "Spin–orbit coupling closes the gap in r²SCAN, so these values, which leave it out, may be far off.", "The remaining notes are on the crystal's structure and ground state.", "In r²SCAN, a gap as narrow as this crystal's is often half the real one, or less.", "Spin–orbit coupling takes the ground state's density of states at the Fermi level from 0.00 to 0.03 per eV per atom."]}, "run_times": {"this_property": ["r²SCAN relaxation in a fixed cell, 3 runs (4 atoms, 7×7×7 k-mesh, 1 step): 6 s each on 4 vCPUs (Intel Xeon), summing to 18 s.", "r²SCAN single point with band energies, 2 runs (4 atoms, 6×6×6 k-mesh, bands at 47 k-points): 7 s each on 4 vCPUs (Intel Xeon).", "Together these used 2.1 vCPU-minutes."]}}